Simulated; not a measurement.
{"formula": "C15H16BrNO5", "space_group": "P-1", "property": "refractive index and optical absorption", "method": {"name": "r²SCAN+rVV10 by independent particles, moved to HSE06's gap, without excitons, local fields, phonons or spin–orbit coupling", "program": "dft", "known_error": "In our tests on three crystals of molecules or rare-gas atoms the refractive index was 6 to 9% too high, partly because their relaxed cells are denser than the measured ones."}, "notes": ["Local fields, which are strong in a molecule or a molecular ion, would lower the index most along its bonds, and can halve the birefringence, though they hardly changed a carbonate's.", "The onsets rest on HSE06's gap, which is too narrow in such crystals, and leave out excitons, which lower a real edge and so take back much of that error, or reverse it. In our two tests, that gap lay 0.3 and 0.4 eV above the measured edge of absorption.", "Coordinates of k are in the reciprocal axes of the conventional cell.", "The remaining notes are on the crystal's structure and ground state.", "In a crystal of molecules, the gap in r²SCAN+rVV10 was typically 35 to 45% narrower than by G₀W₀ in our tests."], "caution": "Some of these results are doubtful; see the notes after them.", "values": {"refractive_index_at_long_wavelengths": 1.71, "electronic_permittivity": 2.92, "refractive_index_at_589_nm": 1.75, "refractive_index_at_589_nm_by_polarisation": {"at 21° from a": 1.59, "at 35° from b": 1.77, "at 14° from c": 1.86}, "birefringence_at_long_wavelengths": 0.241, "birefringence_at_589_nm": 0.276, "abbe_number": 27, "onset_of_direct_absorption_at_1_per_μm_eV": 3.83, "onset_above_band_gap_eV": 0.3, "onset_of_direct_absorption_at_10_per_μm_eV": 4.94, "direct_absorption_at_589_nm_per_μm": 0, "efficiency_of_an_ideal_solar_cell_0.5_μm_thick_by_direct_absorption_percent": 0.3}, "structure": {"cell": {"a": 8.185, "b": 10.471, "c": 10.331, "alpha": 96.78, "beta": 114.97, "gamma": 104.92}, "sites": [["C", "2i", 0.0183, 0.282, 0.2055], ["C", "2i", 0.045, 0.7761, 0.0641], ["C", "2i", 0.0745, 0.8128, 0.9483], ["C", "2i", 0.1139, 0.7896, 0.5632], ["C", "2i", 0.1364, 0.8687, 0.2022], ["C", "2i", 0.1255, 0.6699, 0.7655], ["C", "2i", 0.1944, 0.4023, 0.236], ["C", "2i", 0.179, 0.7026, 0.6632], ["C", "2i", 0.2015, 0.5786, 0.8513], ["C", "2i", 0.197, 0.944, 0.9733], ["C", "2i", 0.256, 0.9984, 0.2231], ["C", "2i", 0.2882, 0.0383, 0.11], ["C", "2i", 0.3502, 0.5268, 0.8322], ["C", "2i", 0.3586, 0.1882, 0.786], ["C", "2i", 0.4129, 0.3276, 0.7598], ["H", "2i", 0.023, 0.8398, 0.5841], ["H", "2i", 0.034, 0.7262, 0.4491], ["H", "2i", 0.0705, 0.2228, 0.284], ["H", "2i", 0.048, 0.3247, 0.9502], ["H", "2i", 0.1142, 0.8389, 0.2919], ["H", "2i", 0.1668, 0.4596, 0.1531], ["H", "2i", 0.2383, 0.8665, 0.5695], ["H", "2i", 0.2125, 0.1246, 0.7037], ["H", "2i", 0.2206, 0.9738, 0.8838], ["H", "2i", 0.281, 0.6605, 0.6496], ["H", "2i", 0.3145, 0.3677, 0.2514], ["H", "2i", 0.3698, 0.1977, 0.896], ["H", "2i", 0.3798, 0.1408, 0.1269], ["H", "2i", 0.3967, 0.3228, 0.649], ["H", "2i", 0.4569, 0.1375, 0.7787], ["H", "2i", 0.442, 0.608, 0.1589], ["O", "2i", 0.1583, 0.5445, 0.945], ["O", "2i", 0.2514, 0.6166, 0.3738], ["O", "2i", 0.3048, 0.4616, 0.491], ["O", "2i", 0.2803, 0.3935, 0.7715], ["O", "2i", 0.5141, 0.6018, 0.8796], ["N", "2i", 0.2566, 0.5015, 0.3781], ["Br", "2i", 0.3798, 0.1268, 0.4112]], "relaxed_in": "r²SCAN+rVV10", "starting_structure": "a measured one from the Crystallography Open Database"}, "ground_state": {"method": "r²SCAN+rVV10", "program": "dft", "energy_above_hull_meV_per_atom": 335, "magnetic_order": "none"}, "notes_on_the_results": {"notes": ["Every transition is moved up by 1.03 eV, which makes the least direct gap 3.53 eV, as in HSE06. That is also its band gap.", "The transition across r²SCAN+rVV10's least direct gap, at the zone-boundary point k = (0.5, −0.5, 0), is forbidden or nearly so: its Kane energy 2|p|²/m is under 0.01 eV. The first transition at that point whose mean Kane energy is 1 eV or more lies 1.61 eV higher.", "Some polarisation reaches 1 per μm at 3.57 eV, but from 3.61 to 3.80 eV none does, and only at 4.96 eV do they all. The first polarisation lies at 41° from b and the last at 19° from a, 75° apart. In between, the strongest absorption falls back to 0.01 per μm, at 3.75 eV.", "Up to 11 eV, the mean ε₂, smoothed by 0.1 eV, has peaks of 3.2 at 5.3 eV, 4.2 at 6.3 eV and 2.0 at 9.2 eV.", "A weaker band lies below the main absorption, and the onset at 1 per μm may be either's.", "The remaining notes are on the crystal's structure and ground state.", "Its volume ends 9% smaller than in the measured structure from which it began. The calculation leaves out thermal and zero-point expansion."]}, "run_times": {"this_property": ["HSE06 single point with band energies (76 atoms, 12 k-points, bands at 6 k-points): 64 s on 32 vCPUs (Intel Xeon).", "r²SCAN+rVV10 single point with independent-particle optics (76 atoms, 24 k-points, 300 bands, k·p interpolation between the k-points): 92 s on 16 vCPUs (Intel Xeon).", "r²SCAN+rVV10 single point with independent-particle optics (76 atoms, 24 k-points, 1 k-point for the optics, 106 empty bands): 62 s on 16 vCPUs (Intel Xeon).", "Together these used 75 vCPU-minutes."]}}